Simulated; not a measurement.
{"formula": "Hf3Ni4Sb2As2", "space_group": "I-42m", "property": "elastic stiffness", "method": {"name": "r²SCAN, from the stresses under strains of about 1% with the atoms relaxed, at 0 K", "program": "dft", "known_error": "In our tests of r²SCAN on semiconductors and insulators without moments, the bulk modulus was typically 6% from the measured one (167 crystals), and the shear modulus 4%, mostly too high (57)."}, "notes": ["The constants are the independent ones, in Voigt's notation, with x along a and y in the plane of a and b.", "The first three moduli are a polycrystal's, as Hill's means of Reuss's and Voigt's bounds, and they give the sound speeds and the Debye temperature. The hydrostatic bulk modulus is a single crystal's, in the limit of zero pressure. The minimum conductivity is Cahill's estimate of what vibrations alone would carry in the same solid fully disordered, at high temperature, and isn't the crystal's.", "An elastically stable crystal can still have unstable vibrations.", "The values leave out spin–orbit coupling."], "caution": "The crystal's structure or ground state is in some doubt; see the notes after the results.", "structure": {"cell": {"a": 5.969, "c": 11.409}, "sites": [["Hf", "2a", 0, 0, 0], ["Hf", "4d", 0, 0.5, 0.25], ["Ni", "8i", 0.2431, 0.2431, 0.1229], ["Sb", "4e", 0, 0, 0.2647], ["As", "4c", 0, 0.5, 0]], "relaxed_in": "r²SCAN", "starting_structure": "a calculated one from the Open Quantum Materials Database"}, "values": {"bulk_modulus_GPa": 126, "shear_modulus_GPa": 69.3, "young_modulus_GPa": 176, "poisson_ratio": 0.27, "elastically_stable": true, "elastic_constants_GPa": {"C11": 224, "C12": 74.0, "C13": 82.4, "C33": 211, "C44": 67.1, "C66": 72.5}, "density_g_per_cm3": 9.51, "hydrostatic_bulk_modulus_GPa": 126, "bulk_modulus_bounds_GPa": [126, 126], "shear_modulus_bounds_GPa": [69.2, 69.4], "universal_anisotropy_index": 0.01, "bulk_over_shear_modulus": 1.82, "young_moduli_along_x_y_z_GPa": [183, 183, 165], "linear_compressibilities_along_x_y_z_per_TPa": [2.61, 2.61, 2.7], "longitudinal_sound_speed_km_per_s": 4.8, "transverse_sound_speed_km_per_s": 2.7, "mean_sound_speed_km_per_s": 3.0, "debye_temperature_K": 338, "minimum_lattice_thermal_conductivity_W_per_m_K": 0.81}, "ground_state": {"method": "r²SCAN", "program": "dft", "energy_above_hull_meV_per_atom": 49, "magnetic_order": "none"}, "notes_on_the_results": {"notes": ["The remaining notes are on the crystal's structure and ground state.", "Without spin–orbit coupling, a narrow gap in r²SCAN of a compound of Sb, Te, Hg or Tl can be too wide as well as too narrow."]}, "run_times": {"this_property": ["r²SCAN relaxation in a fixed cell for the elastic constants, 5 runs (11 atoms, 245 k-points): from 12 s (1 step) to 48 s (4 steps) on 16 vCPUs (AMD EPYC), summing to 2.6 min."]}}